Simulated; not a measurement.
{"film": "Mo", "face": "Mo(110)", "precursor": "MoHCp(CO)3", "co_reactants": ["HI", "H2"], "abbreviations": {"CpH": "cyclopentadiene, C5H6", "Cp": "cyclopentadienyl, C5H5"}, "about": "A calculated cycle of thermal atomic layer deposition (ALD), in growth on one face of the film itself, so it says nothing of nucleation on another material. Its values are calculated, and use a measurement only where they say so. The precursor and the process may never have been tried, and volatility wasn't calculated. * marks an adsorbed species, (g) a gas and (s) a solid. Formulas show which atoms are joined, and no multiple bonds.", "caveat": "In rev-vdW-DF2's tests of this slab with Cl, CO and an adatom, a finer k-mesh than the energies' moved an energy of adsorption by up to 0.03 eV (1.5%), a wider cell (where the site was the same) by 0.02 eV (0.8%), and more held layers by 0.02 eV (0.9%), where the percentages are of those energies' mean size. ", "series": ["Thermal ALD on Mo(110) with HI and then H2, in which the metal's precursor changes", "Thermal ALD on Mo(110) from MoHCp(CO)3, in which the co-reactant changes", "Thermal ALD from MoHCp(CO)3 and HI and then H2, in which the film or its face changes"], "conditions": "MoHCp(CO)3 at 10 Pa for 2 s, then HI at 100 Pa for 10 s, then H2 at 100 Pa for 10 s, each followed by 5 s in vacuum.", "method": {"slab": "The slab was cut from the crystal at rev-vdW-DF2's lattice (a = 3.149 Å), and is 6.7 Å thick, with its lowest 50% of atoms held.", "dft": "Plane-wave PAW DFT in our DFT code. Each adsorbed fragment and each step was calculated alone on a slab about 11 to 14 Å wide. Learned potentials proposed poses and paths, and rev-vdW-DF2 gave the structures and the adsorbates' harmonic vibrations. r²SCAN+rVV10, optB88-vdW and RPBE are single points on those. optB88-vdW is close kin to rev-vdW-DF2, so their agreement shows little. RPBE has no dispersion, and can leave a molecule unbound on those structures, which acts as a false barrier to its landing, so its kinetics means little for bulky precursors.", "network": "The steps were listed by rule: the loss of each ligand, the scissions of small fragments, chosen transfers of H and of ligands, and the ways to volatile products. A step outside that list may be faster. A metal complex or silane that any of our cycles doses is taken only in the pose in which it lands, even where a step makes it on the face. Some have a form that is lower by 0.2 to about 2 eV, so such a step can be far too slow. A larger ligand breaks down only by the one or two routes that a rough search with the learned potential PET-MAD found easiest, and takes H in one order. That choice matters: for one Ru precursor, adding other cycles' carbon fragments cut the growth 7 to 600 times, and the precursor's own deposition thousands of times.", "rates": "Harmonic transition-state theory, on the adsorbates' own modes less a saddle's lowest, with those under 50 cm⁻¹ raised to that, and ideal gases with their full entropy. There's no tunnelling, and equivalent paths count once. Diffusion and a molecule's landing in its adsorbed state are assumed to have no barrier. An atom joins or leaves a solid, with no barrier, as a bare adatom. On a flat face a lone one usually lies well above the solid, so the last ligand may leave more easily at a real step or island. A metal atom can also do so with one of the face's O, as at a kink, and in a further run with one halogen. Either can give etching, which may or may not be real. Where DFT's layers of a compound film's own elements, or of Al or Zn, gather into islands, atoms also pass straight between those and the solids, which can speed etching as well as growth, though a step's values are a lone adatom's. Other atoms first have to leave theirs.", "simulation": "Our own mean-field rate equations, with 15 sites a nm² and nothing fitted to measurements, ran from the clean face for up to 100 cycles. Residues can go on building up for thousands, so even a growth that isn't marked as still changing may later fall, or stop. By-products never return, one with a metal, Si or B but no C or H leaves no faster than its vapour pressure in that functional allows (where it isn't also a reactant, and the calculated solids and 100 Pa of O2 can make it up; RPBE's is often many powers of ten above the others', and can give false etching), and the face keeps its structure. In a cycle, residues stay on top and block the face, and a solid that their chemical potentials favour is only noted. The precursor was also run by itself, on the steps that all its cycles on this face share, and once more with its metal's carbides, nitrides, oxides and phosphides free to grow and one atomic layer of the film within reach. Any carbon of its own can also become graphite, with no barrier, in a third such run, and in no other. In those three its own O, and its N except on a nitride, are crowded as its other fragments are. No other solid has a surface of its own, so the model can miss the growth of an oxide that ends a real window. The cycles ended sooner only where they repeated exactly, or were very slow to integrate. Any others are marked as still changing if their deposit varied by over 5% plus 0.005 atoms a nm² in the last 30, unless they swing. A swing's mean can depend on the time steps. Bare foreign adatoms that are under 1e-20 a site name no solid, unless the face also holds islands of them, or bare carbon chains. A gas whose solids weren't calculated is assumed to have another halide's vapour pressure: MoOI4 takes MoOBr4's. In rev-vdW-DF2 at 300 °C, 37 pairs of one metal's like chlorides, bromides and iodides, of which at least one was under 100 Pa, differed by a mean 0.8 powers of ten (6% of the free energy of vaporisation), and Mo's and Rh's fluorides by up to 4.", "crowding": "A fragment's binding weakens as in DFT's layers of it, or of one with the same two or more atoms other than H, and steeply beyond the densest, which a small cell can make too sharp for a large ligand. Any other, and NH3, is raised by the layer's spreading pressure times its van der Waals footprint, and if it's volatile by at most its binding. Any attraction in DFT's layers is left out, unless single atoms gather into islands. A gas with a calculated vapour pressure counts as volatile above 1e-4 Pa, a sharp switch that can itself start or stop the growth. Only this cycle's own layers lend their curves, so another cycle on this face may crowd the same fragment differently. A molecule that may lie on top of the layer takes almost no room, so one that evaporates slowly can pile up past a layer. A metal complex's saddle is raised as its reactants are, and any other by the mean of its two sides. There are no hydrogen bonds between unlike species, so NH3 and H2O are hindered too much. In 5678 of our rev-vdW-DF2 calculations of a fragment or a saddle in a layer of another, made after this rule was chosen, the mean rise was 0.52 eV, and 0.80 eV by this rule, whose mean error was 0.50 eV (77% of the rises' mean size). 40% of those layers were of O, CO, Cl or F, and 75% on pure metals. A full layer can jam, since a step's products need their whole size in it, which can give a false lack of growth. Growth can be very sensitive to those sizes: making one residue 7% smaller cut one cycle's a hundredfold, and giving fragments that differ only in H their own sizes, in place of one, moved some onsets by over 200 K, in several functionals alike. The model also assumes that H crowds only H, that bare metal atoms crowd only each other, that a co-reactant's own O, N, halogen, Si, B, Al or Zn species crowd only each other (but for O beside a halide or oxide precursor), and that all the rest crowd each other. In DFT's layers those groups do crowd each other. The assumption stands in for a real layer's defects and for reactions on top of it, so the groups' amounts can add up to more than a real face holds. One further run has a single group. Where a layer was calculated in two cells, and its lone fragment binds more strongly in the wider one than in the narrower, that gain is left out, as is any smaller repulsion."}, "checks_against_measurements": ["This model missed our pass mark against published processes (70% of each outcome right, and temperatures within 50 K, better than guessing their median and 75% in order). So did an earlier version, whose cases guided its changes. It ran at its own doses, on flat faces, and is fitted to no case, but wasn't built blind to any. Growth counted, self-limited or not, at any temperature that the paper tried, unless one foreign solid stayed favoured. The figures are rev-vdW-DF2's. Its new cases are too few for a pass. Of 6 processes that grew the metal, it grew it in 3, but all of those are just old cases with one more dose. In 6 that grew an oxide or a nitride, it grew no metal, but nothing else either. For 7 precursors, its temperatures of decomposition were a mean 219 K from the published ones (42% of the absolute temperature; +162 K with its sign), or 120 K (23%; +40 K) if their carbon can become graphite, against 85 K for guessing their median. Many of the published ones are only upper bounds, and one is disputed. On the old cases, which are no test of the changes, it grew the metal in 19 of the 24 that did (RPBE in 4, and rev-vdW-DF2 in 2 if every adsorbate crowds every other), and wrongly in 3 of the 11 that didn't. It was off by 78 K (16%; +58 K) in 18 lowest reported temperatures of growth, against 47 K for guessing, and by 267 K (50%; +255 K) in 8 of decomposition, or 126 K (24%; +37 K) with graphite, against 86 K. Temperatures outside 50 to 650 °C count as those ends, and without graphite 9 of the 15 precursors didn't decompose below 650 °C. Most of the processes that grew the metal burn the ligands of Ru, Rh or Ir, and none confirms the model's growth from a chloride, or of a silicide or an aluminide.", "Against the tabulated enthalpies of 26 whole reactions of 12 precursors (halides, carbonyls and RuO₄), for each molecule of precursor, the mean absolute error was 1.57 eV (47% of the mean size) in rev-vdW-DF2, 1.59 (47%) in r²SCAN+rVV10, 1.94 (57%) in optB88-vdW and 1.76 (52%) in RPBE. Every one was too far uphill in every method, so the methods' spread doesn't show this error. VASP repeated three of them in all but RPBE, and was a further 0.05 to 0.36 eV uphill (2% to 13% of the error). In rev-vdW-DF2, 93 differences between them of over 0.3 eV (5.1 on average) were 15% off, and 95% had the right sign. So rev-vdW-DF2 missed our pass mark (0.5 eV and 15%). For 3 that burn two precursors' ligands, the mean absolute error was 5.53 eV (8.9% of the mean size) in rev-vdW-DF2, 4.46 (7.1%) in r²SCAN+rVV10, 5.67 (9.1%) in optB88-vdW and 4.88 (7.8%) in RPBE. So rev-vdW-DF2 missed our pass mark (the same).", "Against 15 barriers of small molecules on Ru, Rh, Ir and NiAl, derived from measurements (three are those of functionals that match molecular beams, one of them RPBE), the mean absolute error was 0.41 eV (46% of the mean size) in rev-vdW-DF2, 0.50 (55%) in r²SCAN+rVV10, 0.35 (39%) in optB88-vdW and 0.16 (18%) in RPBE. On average rev-vdW-DF2 put the 7 from the gas 0.56 eV (77%) too low, the 5 splittings on the surface 0.29 eV (31%) too low and the 3 recombinations 0.28 eV (22%) too high. In rev-vdW-DF2, 29 differences between them of over 0.2 eV (0.87 on average) were 58% off, and 86% had the right sign. So rev-vdW-DF2 missed our pass mark (0.2 eV and 25%, with differences under 50% off and 85% right in sign). RPBE met it. Trends between faces are barely tested. No measured case had a halogen, a precursor or a large ligand, or was on Mo or a silicide.", "Against 9 binding energies of H, O and small molecules on Ru, Rh and Ir, derived from measurements, the mean absolute error was 0.33 eV (29% of the mean size) in rev-vdW-DF2, 0.49 (43%) in r²SCAN+rVV10, 0.33 (29%) in optB88-vdW and 0.29 (25%) in RPBE. In rev-vdW-DF2, all of them were too strong. RPBE's error is mostly that of NH₃ and two alkanes, which it binds too weakly or not at all. In rev-vdW-DF2, 7 differences between them of over 0.2 eV (0.61 on average) were 25% off, and 100% had the right sign. So rev-vdW-DF2 missed our pass mark (0.2 eV and 25%, with differences under 50% off and 85% right in sign). Trends between faces are barely tested. No measured case had a halogen, a precursor or a large ligand, or was on Mo or a compound."], "this_network": {"fragments": 92, "steps": {"with a saddle": 129, "with no saddle on their lowest proposed path": 1, "with an estimated top": 6, "dropped, since a fragment of theirs falls apart by itself": 5}, "layers": 13}, "how_steps_are_given": "Each functional's list is the reaction energy and the barrier (electronic, in eV), and log10 of the rate constant per second at 200, 300 and 400 °C. All are for the bare face, and count from reactants that lie apart, so crowding changes them. A rate is the constant times each reactant's coverage, and a landing's is for one site at its dose's pressure. The bonds and the prefactor are rev-vdW-DF2's, and the prefactor goes with the electronic barrier at 300 °C. The lists of fastest steps rank only scissions, chosen transfers and desorption, and not additions or most other reverse steps, which may be faster.", "cycle": {"simulation": "rev-vdW-DF2's at 625 °C", "outcome": "self-limited growth, with solid MoC favoured", "its last cycle's balance for each Mo atom, to two figures, without traces but with side reactions, which an endless supply of gas can make huge": "MoHCp(CO)3(g) + 8900 HI(g) → Mo(s) + 0.07 C2H4(g) + 2.3 C2H2(g) + 3 CO(g) + 4500 H2(g) + 3600 I2(g) + 1800 I(g)", "doubt": "For its gases to leave at 625 °C, the model's crowding has to weaken their binding: I2's by at least 2.3 eV and I's by at least 1.1 eV. On a real face they may stay, or react in another way.", "route": "One closed route along that cycle's net flows, for one unit of Mo. Others run beside it, so its net reaction needn't be the balance. On balance this route takes up no HI and H2.", "net": {"reaction": "MoHCp(CO)3(g) → Mo(s) + 5/2 C2H2(g) + 3 CO(g) + 1/2 H2(g)", "electronic energy, and free energy at 200, 300 and 400 °C with each gas at 1 bar, in eV": {"rev-vdW-DF2": [8.14, 4.09, 3.32, 2.57], "r²SCAN+rVV10": [8.58, 4.53, 3.77, 3.01], "optB88-vdW": [7.92, 3.86, 3.1, 2.34], "RPBE": [7.31, 3.26, 2.5, 1.74]}, "agreement": "The functionals agree on the sign at 300 °C, where they differ by up to 1.27 eV, or 40% of its mean size.", "by_other_methods": {"about": "Enthalpy at 298 K, partly from measurement. The gases and the solid's free atoms are in each method, in Gaussians, with rev-vdW-DF2's vibrations. The atoms condense by their elements' measured enthalpies of sublimation (CRC Handbook, 2000), and a compound forms from its elements in rev-vdW-DF2. It has no spin–orbit coupling, whose lowering of a heavy atom would put deposition further downhill. No rate or simulation uses it. Against the tabulated enthalpies of 12 reductions of gaseous halides and oxides by H₂, the mean absolute error was 0.46 eV (20% of the mean size) in ωB97M-V, 0.55 (23%) in ωB97M(2) and 0.35 (15%) in CCSD(T). So ωB97M-V missed our pass mark (0.5 eV and 15%). On the 26 reactions by which the slabs' methods were checked, the mean absolute error was 0.72 eV (21% of the mean size) in ωB97M-V, 0.85 (25%) in ωB97M(2) and 0.32 (9.4%) in CCSD(T). On the 3 that burn ligands, the mean absolute error was 1.68 eV (2.7% of the mean size) in ωB97M-V, 1.68 (2.7%) in ωB97M(2) and 0.32 (2.1%) in CCSD(T) (on the 1 that gave a value). No scored case had Rh or Ir.", "enthalpy_at_25_°C_eV": {"CCSD(T)": 5.9, "ωB97M-V": 5.77, "ωB97M(2)": 6.43}}}, "doses": [{"dose": "MoHCp(CO)3", "sum": "MoHCp(CO)3(g) → Mo(s) + 3 CO(g) + 3 H2(g) + 5/2 C2*", "steps": [{"step": "MoHCp(CO)3(g) → MoHCp(CO)3*", "rev-vdW-DF2": [-5.47, 0.0, 3.7, 3.7, 3.6], "r²SCAN+rVV10": [-5.98, 0.0, 3.7, 3.7, 3.6], "optB88-vdW": [-5.23, 0.0, 3.7, 3.7, 3.6], "RPBE": [-2.89, 0.0, 3.7, 3.7, 3.6]}, {"step": "MoHCp(CO)3* → MoCp(CO)3* + H*, with no saddle by assumption", "note": "Many starts of MoHCp(CO)3* fell apart as they relaxed on the learned potential PET-MAD, so the simulation lets it split and rejoin with no saddle, beside any path that has one. DFT didn't test that.", "reaction_energy_eV": {"rev-vdW-DF2": -1.09, "r²SCAN+rVV10": -1.2, "optB88-vdW": -1.07, "RPBE": -1.14}}, {"step": "MoCp(CO)3* → MoCp(CO)2* + CO*", "rev-vdW-DF2": [0.14, 0.48, 8.3, 9.2, 9.8], "r²SCAN+rVV10": [0.05, 0.49, 8.3, 9.2, 9.8], "optB88-vdW": [0.1, 0.46, 8.5, 9.4, 10.0], "RPBE": [0.01, 0.44, 8.8, 9.6, 10.2], "bonds_at_the_saddle": "Mo–C 2.69 Å", "log10_prefactor": 13.4}, {"step": "CO* → CO(g)", "times": "3", "rev-vdW-DF2": [1.97, 1.97, -4.7, -1.1, 1.4], "r²SCAN+rVV10": [2.17, 2.17, -6.7, -2.8, -0.1], "optB88-vdW": [1.91, 1.91, -4.0, -0.5, 1.8], "RPBE": [1.45, 1.45, 0.9, 3.5, 5.3], "log10_prefactor": 16.2}, {"step": "MoCp(CO)2* + H* → MoHCp(CO)2*", "rev-vdW-DF2": [0.35, 0.41, 8.5, 9.3, 9.9], "r²SCAN+rVV10": [0.42, 0.51, 7.5, 8.4, 9.1], "optB88-vdW": [0.37, 0.43, 8.3, 9.2, 9.7], "RPBE": [0.36, 0.36, 8.5, 9.3, 9.9], "bonds_at_the_saddle": "Mo–H 2.29 Å", "log10_prefactor": 12.9}, {"step": "MoHCp(CO)2* → MoHCp(CO)* + CO*", "rev-vdW-DF2": [0.32, 0.45, 8.3, 9.2, 9.7], "r²SCAN+rVV10": [0.26, 0.45, 8.3, 9.2, 9.8], "optB88-vdW": [0.24, 0.41, 8.7, 9.5, 10.0], "RPBE": [0.06, 0.41, 8.8, 9.5, 10.1], "bonds_at_the_saddle": "Mo–C 2.60 Å", "log10_prefactor": 13.1}, {"step": "MoHCp(CO)* → MoH(Cp)* + CO*", "note": "Its top isn't a converged saddle, but is held where a learned potential's was. In DFT further bonds parted beyond its top.", "rev-vdW-DF2": [0.61, 0.95, 3.4, 5.2, 6.4], "r²SCAN+rVV10": [0.66, 0.96, 3.2, 5.0, 6.3], "optB88-vdW": [0.7, 0.91, 3.9, 5.6, 6.7], "RPBE": [1.02, 1.02, 3.6, 5.4, 6.6], "log10_prefactor": 13.5}, {"step": "MoH(Cp)* → Mo(Cp)* + H*", "rev-vdW-DF2": [0.06, 0.33, 9.8, 10.4, 10.8], "r²SCAN+rVV10": [0.04, 0.34, 9.7, 10.3, 10.7], "optB88-vdW": [0.07, 0.36, 9.4, 10.1, 10.5], "RPBE": [0.06, 0.35, 9.6, 10.2, 10.6], "bonds_at_the_saddle": "Mo–H 2.90 Å", "log10_prefactor": 13.3}, {"step": "Mo(Cp)* → Mo* + (Cp)*", "rev-vdW-DF2": [-0.03, 0.15, 11.0, 11.3, 11.5], "r²SCAN+rVV10": [-0.05, 0.18, 10.7, 11.1, 11.3], "optB88-vdW": [-0.07, 0.11, 11.4, 11.7, 11.9], "RPBE": [-0.12, 0.11, 11.4, 11.6, 11.8], "bonds_at_the_saddle": "Mo–C 3.27 Å", "log10_prefactor": 12.6}, {"step": "(Cp)* → CHCHCHCHCH*", "rev-vdW-DF2": [-0.53, 0.63, 6.7, 7.8, 8.6], "r²SCAN+rVV10": [-0.61, 0.65, 6.6, 7.7, 8.5], "optB88-vdW": [-0.52, 0.66, 6.4, 7.6, 8.4], "RPBE": [-0.46, 0.69, 6.2, 7.4, 8.2], "bonds_at_the_saddle": "C–C 2.00 Å", "log10_prefactor": 13.4}, {"step": "CHCHCHCHCH* → CHCHCCHCH* + H*", "rev-vdW-DF2": [-0.44, 0.43, 10.5, 11.0, 11.4], "r²SCAN+rVV10": [-0.53, 0.4, 10.7, 11.2, 11.6], "optB88-vdW": [-0.42, 0.48, 9.9, 10.5, 11.0], "RPBE": [-0.38, 0.49, 9.8, 10.5, 10.9], "bonds_at_the_saddle": "C–H 1.54 Å", "log10_prefactor": 14.8}, {"step": "CHCHCCHCH* → CHCHC* + C2H2*", "rev-vdW-DF2": [-0.74, 0.59, 7.0, 8.1, 8.9], "r²SCAN+rVV10": [-0.89, 0.61, 6.8, 7.9, 8.7], "optB88-vdW": [-0.68, 0.65, 6.4, 7.6, 8.4], "RPBE": [-0.75, 0.61, 6.9, 8.0, 8.8], "bonds_at_the_saddle": "C–C 1.98 Å", "log10_prefactor": 13.3}, {"step": "CHCHC* → CHC* + CH*", "rev-vdW-DF2": [-0.91, 0.38, 9.2, 9.9, 10.3], "r²SCAN+rVV10": [-1.03, 0.37, 9.4, 10.0, 10.4], "optB88-vdW": [-0.91, 0.4, 9.0, 9.7, 10.2], "RPBE": [-0.94, 0.39, 9.2, 9.8, 10.3], "bonds_at_the_saddle": "C–C 1.86 Å", "log10_prefactor": 13.2}, {"step": "C2H2* → CHC* + H*", "rev-vdW-DF2": [-0.03, 1.07, 3.5, 5.3, 6.5], "r²SCAN+rVV10": [-0.08, 1.12, 3.0, 4.8, 6.1], "optB88-vdW": [-0.01, 1.1, 3.2, 5.0, 6.3], "RPBE": [0.01, 1.12, 3.0, 4.9, 6.2], "bonds_at_the_saddle": "C–H 1.69 Å", "log10_prefactor": 14.7}, {"step": "CHC* → C2* + H*", "times": "2", "rev-vdW-DF2": [-0.15, 1.0, 3.8, 5.5, 6.6], "r²SCAN+rVV10": [-0.21, 1.02, 3.6, 5.3, 6.5], "optB88-vdW": [-0.14, 1.05, 3.3, 5.1, 6.3], "RPBE": [-0.1, 1.05, 3.3, 5.0, 6.3], "bonds_at_the_saddle": "C–H 1.39 Å", "log10_prefactor": 14.3}, {"step": "CH* → C* + H*", "rev-vdW-DF2": [-0.01, 1.11, 2.3, 4.2, 5.5], "r²SCAN+rVV10": [-0.03, 1.18, 1.5, 3.5, 4.9], "optB88-vdW": [0.04, 1.17, 1.6, 3.6, 5.0], "RPBE": [0.16, 1.24, 0.9, 3.0, 4.5], "bonds_at_the_saddle": "C–H 1.53 Å", "log10_prefactor": 13.9}, {"step": "2 C* → C2*", "times": "1/2", "rev-vdW-DF2": [-0.13, 1.65, -4.3, -1.3, 0.9], "r²SCAN+rVV10": [-0.1, 1.72, -5.0, -1.9, 0.4], "optB88-vdW": [-0.21, 1.57, -3.5, -0.6, 1.4], "RPBE": [-0.35, 1.39, -1.5, 1.1, 2.8], "bonds_at_the_saddle": "C–C 2.06 Å", "log10_prefactor": 13.2}, {"step": "2 H* → H2*, with no saddle by assumption", "times": "3", "note": "Many starts of H2* fell apart as they relaxed on the learned potential PET-MAD, so the simulation lets it split and rejoin with no saddle, beside any path that has one. DFT didn't test that.", "reaction_energy_eV": {"rev-vdW-DF2": 1.01, "r²SCAN+rVV10": 1.13, "optB88-vdW": 0.99, "RPBE": 0.95}}, {"step": "H2* → H2(g)", "times": "3", "rev-vdW-DF2": [0.4, 0.4, 10.5, 11.1, 11.6], "r²SCAN+rVV10": [0.49, 0.49, 9.5, 10.3, 10.9], "optB88-vdW": [0.35, 0.35, 11.0, 11.6, 11.9], "RPBE": [0.21, 0.21, 12.6, 12.8, 13.0], "log10_prefactor": 14.7}, {"step": "Mo* → Mo(s)", "reaction_energy_eV": {"rev-vdW-DF2": -1.12, "r²SCAN+rVV10": -1.18, "optB88-vdW": -1.03, "RPBE": -0.99}}]}, {"dose": "H2", "sum": "5/2 H2(g) + 5/2 C2* → 5/2 C2H2(g)", "steps": [{"step": "H2(g) → H2*", "times": "5/2", "rev-vdW-DF2": [-0.4, 0.0, 5.8, 5.7, 5.7], "r²SCAN+rVV10": [-0.49, 0.0, 5.8, 5.7, 5.7], "optB88-vdW": [-0.35, 0.0, 5.8, 5.7, 5.7], "RPBE": [-0.21, 0.0, 5.8, 5.7, 5.7]}, {"step": "H2* → 2 H*, with no saddle by assumption", "times": "5/2", "note": "Many starts of H2* fell apart as they relaxed on the learned potential PET-MAD, so the simulation lets it split and rejoin with no saddle, beside any path that has one. DFT didn't test that.", "reaction_energy_eV": {"rev-vdW-DF2": -1.01, "r²SCAN+rVV10": -1.13, "optB88-vdW": -0.99, "RPBE": -0.95}}, {"step": "C2* + H* → CHC*", "times": "5/2", "rev-vdW-DF2": [0.15, 1.15, 1.3, 3.4, 4.9], "r²SCAN+rVV10": [0.21, 1.24, 0.4, 2.6, 4.2], "optB88-vdW": [0.14, 1.19, 0.9, 3.0, 4.6], "RPBE": [0.1, 1.15, 1.3, 3.4, 4.9], "bonds_at_the_saddle": "C–H 1.39 Å", "log10_prefactor": 13.5}, {"step": "CHC* + H* → C2H2*", "times": "5/2", "rev-vdW-DF2": [0.03, 1.1, 2.0, 4.1, 5.5], "r²SCAN+rVV10": [0.08, 1.2, 1.0, 3.2, 4.8], "optB88-vdW": [0.01, 1.11, 1.9, 4.0, 5.4], "RPBE": [-0.01, 1.1, 2.0, 4.1, 5.5], "bonds_at_the_saddle": "C–H 1.69 Å", "log10_prefactor": 13.8}, {"step": "C2H2* → C2H2(g)", "times": "5/2", "rev-vdW-DF2": [4.13, 4.13, -26.5, -18.9, -13.6], "r²SCAN+rVV10": [4.46, 4.46, -30.1, -21.9, -16.1], "optB88-vdW": [3.98, 3.98, -24.9, -17.6, -12.5], "RPBE": [3.41, 3.41, -18.9, -12.6, -8.2], "log10_prefactor": 17.4}]}]}, "competing_reactions": {"fastest_steps_of_each_reactant_and_ligand": {"MoHCp(CO)3*": [{"step": "MoHCp(CO)3* → MoCp(CO)3* + H*", "rev-vdW-DF2": [-1.09, 0.01, 13.0, 13.1, 13.1], "r²SCAN+rVV10": [-1.2, 0.01, 13.0, 13.1, 13.1], "optB88-vdW": [-1.07, 0.01, 13.0, 13.1, 13.1], "RPBE": [-1.14, 0.01, 13.0, 13.1, 13.1], "bonds_at_the_saddle": "Mo–H 2.08 Å", "log10_prefactor": 13.1}, {"step": "MoHCp(CO)3* → MoHCp(CO)2* + CO*", "rev-vdW-DF2": [-0.61, 0.03, 12.3, 12.3, 12.4], "r²SCAN+rVV10": [-0.73, 0.01, 12.5, 12.5, 12.5], "optB88-vdW": [-0.61, 0.02, 12.4, 12.5, 12.5], "RPBE": [-0.77, 0.01, 12.5, 12.5, 12.5], "bonds_at_the_saddle": "Mo–C 2.45 Å", "log10_prefactor": 12.6}, {"step": "MoHCp(CO)3* → MoH(cyclo[CCHCHCHCH])(CO)3* + H*", "rev-vdW-DF2": [-0.04, 1.72, -2.4, 0.5, 2.5], "r²SCAN+rVV10": [-0.1, 1.82, -3.5, -0.4, 1.8], "optB88-vdW": [0.06, 1.82, -3.4, -0.3, 1.8], "RPBE": [0.2, 2.03, -5.7, -2.2, 0.2], "bonds_at_the_saddle": "C–H 1.54 Å", "log10_prefactor": 15.6}, {"step": "MoHCp(CO)3* → MoHCp(CO)3(g)", "rev-vdW-DF2": [5.47, 5.47, -38.0, -27.7, -20.6], "r²SCAN+rVV10": [5.98, 5.98, -43.4, -32.2, -24.4], "optB88-vdW": [5.23, 5.23, -35.4, -25.6, -18.8], "RPBE": [2.89, 2.89, -10.5, -5.0, -1.2], "log10_prefactor": 20.4}], "HI*": [{"step": "HI* → H* + I*", "rev-vdW-DF2": [-2.44, 0.02, 12.4, 12.4, 12.4], "r²SCAN+rVV10": [-2.66, 0.01, 12.4, 12.4, 12.4], "optB88-vdW": [-2.44, 0.03, 12.3, 12.3, 12.3], "RPBE": [-2.37, 0.04, 12.1, 12.1, 12.2], "bonds_at_the_saddle": "I–H 1.74 Å", "log10_prefactor": 12.5}, {"step": "HI* + O* → OH* + I*", "rev-vdW-DF2": [-1.33, 0.1, 11.8, 11.9, 12.1], "r²SCAN+rVV10": [-1.49, 0.1, 11.8, 12.0, 12.1], "optB88-vdW": [-1.32, 0.12, 11.6, 11.8, 11.9], "RPBE": [-1.26, 0.18, 10.9, 11.2, 11.4], "bonds_at_the_saddle": "I–H 1.75 Å, H–O 1.74 Å", "log10_prefactor": 12.8}, {"step": "HI* → HI(g)", "rev-vdW-DF2": [0.91, 0.91, 5.8, 7.4, 8.5], "r²SCAN+rVV10": [1.01, 1.01, 4.8, 6.6, 7.8], "optB88-vdW": [0.89, 0.89, 6.1, 7.6, 8.7], "RPBE": [0.32, 0.32, 12.2, 12.6, 12.9], "log10_prefactor": 15.4}], "H2*": [{"step": "H2* → 2 H*", "rev-vdW-DF2": [-1.01, 0.07, 12.9, 12.9, 13.0], "r²SCAN+rVV10": [-1.13, 0.05, 13.0, 13.1, 13.1], "optB88-vdW": [-0.99, 0.09, 12.7, 12.8, 12.8], "RPBE": [-0.95, 0.07, 12.9, 12.9, 12.9], "bonds_at_the_saddle": "H–H 1.02 Å", "log10_prefactor": 13.5}, {"step": "H2* → H2(g)", "values": "as above"}], "(Cp)*": [{"step": "(Cp)* → CHCHCHCHCH*", "values": "as above"}, {"step": "(Cp)* → cyclo[CCHCHCHCH]* + H*", "rev-vdW-DF2": [-0.31, 0.75, 6.2, 7.3, 8.2], "r²SCAN+rVV10": [-0.41, 0.75, 6.2, 7.4, 8.2], "optB88-vdW": [-0.29, 0.8, 5.7, 6.9, 7.8], "RPBE": [-0.27, 0.78, 5.9, 7.1, 8.0], "bonds_at_the_saddle": "C–H 1.51 Å", "log10_prefactor": 14.0}], "CO*": [{"step": "CO* → C* + O*", "rev-vdW-DF2": [-1.73, 0.83, 3.9, 5.4, 6.4], "r²SCAN+rVV10": [-1.88, 0.9, 3.1, 4.7, 5.8], "optB88-vdW": [-1.71, 0.82, 4.0, 5.4, 6.4], "RPBE": [-1.4, 1.03, 1.8, 3.6, 4.9], "bonds_at_the_saddle": "C–O 1.88 Å", "log10_prefactor": 12.7}, {"step": "CO* → CO(g)", "values": "as above"}]}, "the_precursor_alone": {"about": "One dose and purge of the precursor on the clean face at 400 °C, in rev-vdW-DF2's simulation.", "gases_given_off_less_taken_up_per_nm2": {"CO(g)": 8.3, "H2(g)": 7.2, "MoHCp(CO)3(g)": -3.1, "CpH(g)": 0.72, "C2H2(g)": 0.03}, "left_on_each_nm2": {"C2*": 6.2, "O*": 1.1, "C*": 0.82}, "one_of_its_routes": "MoHCp(CO)3(g) → Mo(s) + CpH(g) + 3 CO(g)", "steps": [{"step": "MoHCp(CO)3(g) → MoHCp(CO)3*", "values": "as above"}, {"step": "MoHCp(CO)3* → MoCp(CO)3* + H*, with no saddle by assumption", "values": "as above"}, {"step": "MoCp(CO)3* → MoCp(CO)2* + CO*", "values": "as above"}, {"step": "MoCp(CO)2* + H* → MoHCp(CO)2*", "values": "as above"}, {"step": "MoHCp(CO)2* → MoHCp(CO)* + CO*", "values": "as above"}, {"step": "MoHCp(CO)* → MoH(Cp)* + CO*", "values": "as above"}, {"step": "MoH(Cp)* → Mo(Cp)* + H*", "values": "as above"}, {"step": "Mo(Cp)* → Mo* + (Cp)*", "values": "as above"}, {"step": "(Cp)* + H* → CpH*", "rev-vdW-DF2": [0.68, 0.93, 3.5, 5.2, 6.4], "r²SCAN+rVV10": [0.73, 0.98, 2.9, 4.7, 6.0], "optB88-vdW": [0.66, 0.98, 3.0, 4.7, 6.0], "RPBE": [0.63, 0.95, 3.3, 5.0, 6.2], "bonds_at_the_saddle": "C–H 1.48 Å", "log10_prefactor": 13.3}, {"step": "CpH* → CpH(g)", "rev-vdW-DF2": [2.52, 2.52, -8.9, -4.2, -0.9], "r²SCAN+rVV10": [2.81, 2.81, -12.0, -6.7, -3.1], "optB88-vdW": [2.36, 2.36, -7.2, -2.8, 0.3], "RPBE": [1.12, 1.12, 6.1, 8.1, 9.6], "log10_prefactor": 18.0}, {"step": "CO* → CO(g)", "times": "3", "values": "as above"}, {"step": "Mo* → Mo(s)", "values": "as above"}]}, "by_thermodynamics": {"about": "Each reactant's most favourable overall reaction by itself or with the film, whatever its rate, among the calculated solids and this network's gases, by rev-vdW-DF2's free energy at 300 °C.", "MoHCp(CO)3": {"reaction": "33/2 Mo(s) + MoHCp(CO)3(g) → 8 Mo2C(s) + 3/2 MoO2(s) + 3 H2(g)", "electronic energy, and free energy at 200, 300 and 400 °C with each gas at 1 bar, in eV": {"rev-vdW-DF2": [-9.75, -10.88, -10.96, -11.05], "r²SCAN+rVV10": [-9.44, -10.58, -10.65, -10.75], "optB88-vdW": [-9.63, -10.77, -10.84, -10.93], "RPBE": [-5.79, -6.93, -7.0, -7.09]}, "agreement": "The functionals agree on the sign at 300 °C, where they differ by up to 3.96 eV, or 40% of its mean size."}, "HI": {"reaction": "1/2 Mo(s) + HI(g) → 1/2 MoI2(s) + 1/2 H2(g)", "electronic energy, and free energy at 200, 300 and 400 °C with each gas at 1 bar, in eV": {"rev-vdW-DF2": [-0.92, -0.44, -0.35, -0.26], "r²SCAN+rVV10": [-1.01, -0.53, -0.44, -0.35], "optB88-vdW": [-1.03, -0.55, -0.46, -0.37], "RPBE": [-0.55, -0.06, 0.03, 0.12]}, "agreement": "The functionals disagree on the sign at 300 °C, where they differ by up to 0.49 eV, or 153% of its mean size."}, "H2": "none"}, "decomposition_in_the_gas": {"method": "Single points in Gaussian bases in our DFT code, on PBE0-D3(BJ) structures, for the single steps that a search with the learned potential OrbMol-v2 found likeliest. Saddles have transition-state theory's rates, and bonds that break without one a ceiling, from rejoining at every collision. The rates are for 10 Pa of the vapour in 100 Pa of N2, and are forward ones alone, so less is lost where the products rejoin. Surfaces, chains and routes of several steps aren't counted, and can be far faster. Against 5 measured rates of silanes' and aluminium alkyls' eliminations at high pressure, the rates were off by a mean factor of 18.1 in ωB97M-V, 19.8 in PBE0-D3(BJ) and 86.0 in r²SCAN-D4. As free-energy barriers, in ωB97M-V, 8 differences between them of over 0.2 eV (0.68 on average) were 29% off, and 100% had the right sign. So ωB97M-V missed our pass mark (tenfold, with differences under 50% off and 85% right in sign). No transition metal's rate was checked, nor the slowing at low pressure. These rates aren't in the simulation.", "MoHCp(CO)3": {"fastest_at_400_°C": "MoHCp(CO)3 → MoHCp(CO)2 + CO", "log10 of a ceiling on the calculated channels' forward rate per second at 200, 300 and 400 °C": {"ωB97M-V": [-4.3, -0.5, 2.2], "PBE0-D3(BJ)": [-7.6, -3.2, -0.1], "r²SCAN-D4": [-8.1, -3.6, -0.4], "ωB97M(2)": [-6.0, -1.8, 1.1], "CCSD(T)": [-5.2, -1.2, 1.6]}}, "HI": {"fastest_at_400_°C": "HI → H + I", "log10 of a ceiling on the calculated channels' forward rate per second at 200, 300 and 400 °C": {"ωB97M-V": [-24.1, -18.8, -15.0], "PBE0-D3(BJ)": [-24.3, -18.9, -15.1], "r²SCAN-D4": [-24.6, -19.2, -15.3], "ωB97M(2)": [-24.9, -19.4, -15.6], "CCSD(T)": [-25.1, -19.6, -15.7]}}, "H2": {"fastest_at_400_°C": "H2 → 2 H", "log10 of a ceiling on the calculated channels' forward rate per second at 200, 300 and 400 °C": {"ωB97M-V": [-39.8, -31.6, -25.8], "PBE0-D3(BJ)": [-38.0, -30.1, -24.5], "r²SCAN-D4": [-39.4, -31.3, -25.6], "ωB97M(2)": [-39.8, -31.6, -25.8], "CCSD(T)": [-40.2, -31.9, -26.1]}}}}, "simulated_growth": {"about": "Simulated every 25 °C. Growth is the metal's atoms a nm² in the last cycle, and counts from 0.15. It's unlimited, as in chemical vapour deposition, if it's over 30 or if a dose of the precursor by itself still deposits over a quarter as much after 200 to 1,900 s of it, on the shared steps, which lack any traps or routes that this cycle's add. That deposit may then still be changing, by tenfold or more. What one reactant deposits otherwise is named at about that share, and etching is a net loss of the metal. Such rates assume an endless supply of gas. Self-limited growth needn't be saturated, since the cycle may clear the residues that stop a reactant by itself. A window is where growth is self-limited, the metal's share of the deposit is within 9 at.% of the film's, the precursor doesn't go on depositing with its residues, and no foreign solid is named. One is named only if it's favoured at the end of every dose (in unlimited growth, of the precursor's), among the elements and the incomplete set of compounds, nearly all binary, that were calculated. The face also has to hold over one atom a nm² of each of its foreign elements, even if only in whole ligands, so a solid may be favoured within a window too. Of several, the one that gains most for each of its atoms is named, though another may be more stable. Wherever growth passed those tests as self-limited, up to five cycles were also run with the precursor's dose 100 times as long, and likewise with that of any co-reactant with Al or Zn. The precursor's part of a deposit is its metal, and that co-reactant's is all the rest. Unless that part was then under 4.5 atoms a nm², or under 7.5 times the usual growth, whole runs followed with the dose 10 and 100 times as long, and one that swings gives its mean. A rise from one length to the next is steep if each usual dose's length adds over 0.15 atoms a nm², and over a quarter of the usual growth. Growth doesn't count as self-limited where that part passes 45 atoms a nm² (80 for the precursor on a metal, with a co-reactant of Si or B, or with one of Al or Zn where the precursor alone deposits under 0.15) with or after a steep rise, even if it then levels off. Where the hundredfold dose gave under 45, but over 13.5 and over 22.5 times the usual growth, a dose 1,000 times as long was run too, which counts only if its own rise is steep. All those runs start from the clean face, which a longer dose can poison sooner, so a rise can be missed. The amounts are given up to 400 °C, and not for the further runs. All four functionals put every checked deposition from a halide, a carbonyl or RuO4 too far uphill, by about half of its enthalpy's mean size, so a lack of growth, or etching, may be false even where they agree.", "doubt": "The precursor's carbon has no sink in the model's main runs, so any that stays shuts the face, and limits the growth by assumption. A lack of deposition by the precursor alone, or a window's upper end, is therefore no sign that it's stable. In the other limit, if its carbon can also become graphite with no barrier, which may be too easy, the precursor alone first goes on depositing at 250 °C in rev-vdW-DF2. Only bare C atoms and chains become graphite, so any other fragments can jam the face, and delay that by over 100 K.", "rev-vdW-DF2": {"outcomes": {"50 to 100 °C": "no growth of Mo, with solid C favoured", "125 to 400 °C": "no growth of Mo, with solid MoC favoured", "425 to 500 °C": "no growth of Mo, with solid C favoured", "525 to 600 °C": "no growth of Mo, with solid MoC favoured", "625 to 650 °C": "self-limited growth, with solid MoC favoured"}, "°C": [100, 150, 200, 250, 300, 350, 400], "Mo in a cycle": [0, 0.012, 0, 0, 0.011, 0.017, 0.022], "Mo from the precursor alone, with no sink for its carbon": [0, 0, 0.027, 0, 0, 0, 0], "Mo from the precursor alone, if its residues can form solids, and its carbon graphite, with no barrier": [0, 0, 0.021, 0.62, 7.1, 100, 1000], "C left in broken ligands by its first dose": [0, 0.014, 0.25, 3.3, 14, 14, 13], "at_400_°C_where_the_cycles_give_no_growth": {"left_on_each_nm2": {"I*": 7.1, "C2*": 6.6, "C*": 0.87, "O*": 0.075}, "most_limiting_step": "CH2CH* + H* → C2H4*, in the dose and purge of H2. Its barrier on the bare face is 0.91 eV. Made ten times faster both ways, it raises the growth a few cycles later from 0.022 to 0.17, the most of 33 tried that pile up no residue. Over the last 20 of 200 more cycles the mean growth is 0.17 with that haste, and 0.021 without."}}, "r²SCAN+rVV10": {"outcomes": {"50 to 125 °C": "no growth of Mo, with solid C favoured", "150 to 650 °C": "no growth of Mo, with solid MoC favoured"}, "°C": [100, 150, 200, 250, 300, 350, 400], "Mo in a cycle": [0, 0.0076, 0, 0, 0.028, 0.052, 0.058], "Mo from the precursor alone, with no sink for its carbon": [0, 0, 0.0055, 0.027, 0, 0, 0], "Mo from the precursor alone, if its residues can form solids, and its carbon graphite, with no barrier": [0, 0, 0.0053, 0.14, 2.5, 32, 400], "still_changing_in_the_last_cycle": "175 °C", "C left in broken ligands by its first dose": [0, 0, 0.047, 0.86, 11, 14, 13], "at_400_°C_where_the_cycles_give_no_growth": {"left_on_each_nm2": {"I*": 7.1, "C2*": 6.2, "O*": 0.99, "C*": 0.62}, "most_limiting_step": "CH2CH* + H* → C2H4*, in the dose and purge of H2. Its barrier on the bare face is 0.99 eV. Made ten times faster both ways, it raises the growth a few cycles later from 0.058 to 0.33, the most of 33 tried that pile up no residue. Over the last 20 of 200 more cycles the mean growth is 0.34 with that haste, and 0.058 without."}}, "optB88-vdW": {"outcomes": {"50 to 125 °C": "no growth of Mo, with solid C favoured", "150 to 200 °C": "no growth of Mo, with solid MoC favoured", "225 °C": "no growth of Mo, with solid C favoured", "250 to 275 °C": "no growth of Mo, with solid MoC favoured", "300 to 525 °C": "no growth of Mo, with solid C favoured", "550 to 600 °C": "self-limited growth, with solid C favoured", "625 to 650 °C": "self-limited growth, with solid MoC favoured"}, "°C": [100, 150, 200, 250, 300, 350, 400], "Mo in a cycle": [0, 0, 0, 0, 0, 0.0065, 0.0077], "Mo from the precursor alone, with no sink for its carbon": [0, 0, 0.0061, 0, 0, 0, 0], "Mo from the precursor alone, if its residues can form solids, and its carbon graphite, with no barrier": [0, 0, 0.14, 3.4, 30, 79, 420], "still_changing_in_the_last_cycle": "150 °C", "C left in broken ligands by its first dose": [0, 0.023, 0.58, 13, 14, 14, 13], "at_400_°C_where_the_cycles_give_no_growth": {"left_on_each_nm2": {"I*": 7.1, "C2*": 6.6, "C*": 1.0}, "most_limiting_step": "CH2CH* + H* → C2H4*, in the dose and purge of H2. Its barrier on the bare face is 0.92 eV. Made ten times faster both ways, it raises the growth a few cycles later from 0.0077 to 0.059, the most of 33 tried that pile up no residue. Over the last 20 of 200 more cycles the mean growth is 0.059 with that haste, and 0.0077 without."}}, "RPBE": {"outcomes": {"50 to 75 °C": "no growth of Mo, with solid Mo2C favoured", "100 to 225 °C": "no growth of Mo, with solid C favoured", "250 °C": "self-limited growth, with solid C favoured; the precursor by itself deposits more if its residues can form Mo2C", "275 to 300 °C": "self-limited growth, with solid C favoured; the precursor by itself deposits more if its residues can form MoC", "325 to 450 °C": "self-limited growth, with solid C favoured", "475 to 650 °C": "self-limited growth, with solid Mo2C favoured"}, "°C": [100, 150, 200, 250, 300, 350, 400], "Mo in a cycle": [0.074, 0.047, 0.035, 0.92, 0.88, 0.56, 0.53], "Mo from the precursor alone, with no sink for its carbon": [0, 0.011, 0.01, 0, 0, 0, 0], "the same if its residues can form solids": [0, 0.018, 0.018, 0.36, 1.2, 0, 0.0056], "Mo from the precursor alone, if its residues can form solids, and its carbon graphite, with no barrier": [0, 0.35, 10, 170, 1000, 7200, 26000], "still_changing_in_the_last_cycle": "100 to 175 °C", "earlier_cycles_that_did_grow_where_the_last_doesn't,_if_ten_or_more": {"100 °C": 13, "125 °C": 17, "150 °C": 13, "175 °C": 39}, "C left in broken ligands by its first dose": [0, 0.94, 12, 14, 14, 14, 14], "at_225_°C_where_the_cycles_give_no_growth": {"left_on_each_nm2": {"I*": 6.2, "C2*": 6.2, "C*": 1.5}, "most_limiting_step": "MoCp(CO)3* → MoCp(CO)2* + CO*, in the dose and purge of MoHCp(CO)3. Its barrier on the bare face is 0.44 eV. Made ten times faster both ways, it raises the growth a few cycles later from 0.088 to 0.19, the most of 17 tried that pile up no residue. Over the last 20 of 200 more cycles the mean growth is 0.17 with that haste, and 0.085 without."}}, "rev-vdW-DF2, if every adsorbate crowds every other": {"50 to 175 °C": "no growth of Mo, with solid C favoured", "200 to 275 °C": "no growth of Mo, with solid MoC favoured", "300 °C": "no growth of Mo, with solid C favoured", "325 to 400 °C": "no growth of Mo, with solid MoC favoured", "425 to 525 °C": "no growth of Mo, with solid C favoured", "550 to 575 °C": "no growth of Mo, with solid MoC favoured", "600 to 650 °C": "self-limited growth, with solid MoC favoured"}, "rev-vdW-DF2, if a metal atom can join or leave the film with one halogen, as at a kink": {"50 to 100 °C": "no growth of Mo, with solid C favoured", "125 to 400 °C": "no growth of Mo, with solid MoC favoured", "425 to 500 °C": "no growth of Mo, with solid C favoured", "525 to 600 °C": "no growth of Mo, with solid MoC favoured", "625 to 650 °C": "self-limited growth, with solid MoC favoured"}}, "one_simulated_cycle": {"about": "Cycle 3 of rev-vdW-DF2's simulation at 625 °C, on each nm². Only the largest amounts are given.", "doses": [{"dose": "MoHCp(CO)3", "gases_given_off_less_taken_up": {"CO(g)": 0.53, "H2(g)": 0.52, "MoHCp(CO)3(g)": -0.18}, "left_after_its_purge": {"C2*": 6.4, "I*": 4.0, "C*": 1.6}}, {"dose": "HI", "gases_given_off_less_taken_up": {"HI(g)": -1600, "H2(g)": 790, "I2(g)": 630, "I(g)": 320, "C2H2(g)": 0.011}, "left_after_its_purge": {"I*": 6.5, "C2*": 6.3, "C*": 1.6}}, {"dose": "H2", "gases_given_off_less_taken_up": {"HI(g)": 2.4, "H2(g)": -1.6, "C2H2(g)": 0.4, "I(g)": 0.077, "C2H4(g)": 0.012, "CH3(g)": 0.0078}, "left_after_its_purge": {"C2*": 5.6, "I*": 4.0, "C*": 2.2}}]}, "simulated_window_up_to_400_°C": {"rev-vdW-DF2": "none", "r²SCAN+rVV10": "none", "optB88-vdW": "none", "RPBE": "none", "agreement": "No functional has one.", "rev-vdW-DF2, if every adsorbate crowds every other": "none", "rev-vdW-DF2, if a metal atom can join or leave the film with one halogen, as at a kink": "none", "self-limited growth, without the window's other conditions": {"rev-vdW-DF2": "none", "r²SCAN+rVV10": "none", "optB88-vdW": "none", "RPBE": "250 to 400 °C"}}}